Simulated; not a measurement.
{"formula": "FeNbMo2Se8", "space_group": "Pmm2", "property": "band gap", "method": {"name": "HSE06, without phonons or spin–orbit coupling", "program": "dft", "known_error": "In our tests HSE06 left no gap in two magnets that are measured to have one of about 1 eV or more."}, "notes": ["The calculation keeps the crystal's symmetry, so it could miss a gap that needs orbitals or charges to order, or atoms to pair.", "Spin–orbit coupling, which is left out, can open a gap in a partly filled 4d or 5d shell.", "The remaining notes are on the crystal's structure and ground state.", "Without a U, r²SCAN+rVV10 can turn an insulating sulfide or selenide with moments into a metal, as r²SCAN did GaV₄S₈ in our tests, though most such metals had no gap in HSE06 either.", "r²SCAN+rVV10 can give a metal moments that are too large, or that the real one lacks, and can choose the wrong order."], "caution": "Some of these results are doubtful; see the notes after them.", "values": {"band_gap_eV": 0.0}, "structure": {"cell": {"a": 3.352, "b": 12.948, "c": 5.73}, "sites": [["Fe", "1a", 0, 0, 0], ["Nb", "1c", 0.5, 0, 0.4944], ["Mo", "1b", 0, 0.5, 0.3216], ["Mo", "1d", 0.5, 0.5, 0.8217], ["Se", "2g", 0, 0.128, 0.3184], ["Se", "2g", 0, 0.3727, 0.9872], ["Se", "2h", 0.5, 0.1192, 0.8472], ["Se", "2h", 0.5, 0.3725, 0.4879]], "relaxed_in": "r²SCAN+rVV10", "starting_structure": "a calculated one, made by putting other elements into a structure from the Materials Project or the Crystallography Open Database and relaxing it with the learned potential PET-OMat"}, "ground_state": {"method": "r²SCAN+rVV10", "program": "dft", "energy_above_hull_meV_per_atom": 46, "band_gap_eV": 0.0, "magnetic_order": "ferromagnetic", "kind_of_order_is_decided_in_this_method": false}, "notes_on_the_results": {"notes": ["Neither spin has a gap at the Fermi level in HSE06.", "The moments change markedly in HSE06: one on Fe is 2.73 μB, against 1.85 μB in r²SCAN+rVV10.", "The remaining notes are on the crystal's structure and ground state.", "The magnetic order is undecided, since the lowest states are too close to rank with confidence."]}, "run_times": {"this_property": ["HSE06 single point with band energies, 2 runs (12 atoms, 64 k-points, bands at 7 k-points, spin-polarised): 1.8 to 3.0 min each on 16 vCPUs (AMD EPYC).", "PBEsol+U single point, 4 runs (12 atoms, 18 k-points, spin-polarised): 14 to 28 s each on 4 vCPUs (AMD EPYC), summing to 80 s.", "PBEsol+U search for the lowest filling of the orbitals (12 atoms, 18 k-points, spin-polarised, light settings): 2.7 min on 4 vCPUs (AMD EPYC).", "PBEsol+U single point (12 atoms, 18 k-points, spin-polarised): 72 s on 4 vCPUs (AMD EPYC).", "Together these used 98 vCPU-minutes."]}}